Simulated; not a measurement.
{"formula": "Y2Cu3GaAl4", "space_group": "P-4m2", "property": "relaxed structure and formation energy", "method": {"name": "r²SCAN", "program": "dft", "known_error": "On alloys and other crystals with few anions or none in our tests, it missed measured formation enthalpies by 0.05 eV per atom and volumes by 1.5% on average. Its competing phases and elements may have used any of our builds. Put on one zero, their energies agreed within 0.13 meV per atom in nine of ten, but about one magnetic run in fifty ended in another state."}, "notes": ["A learned potential took the relaxation's first steps, and DFT finished it. No distortion of lower symmetry was looked for, except any that an order of spins or orbitals brings, so the crystal may be unstable against one.", "The hull is built from a list of measured and predicted phases of these elements, in the same method. Most of those were relaxed by a learned potential and then loosely by DFT, which in a few left the potential's cell as it was.", "In our tests the cohesive energies of 22 transition metals missed by 0.4 eV per atom on average, and a compound carries its elements' errors in proportion.", "The states at the Fermi level are averaged over about 0.1 eV.", "A label such as Cu1 counts that element's sites, in the structure's order.", "The formation energy is relative to hcp Y (ferromagnetic in r²SCAN, unlike the real metal; the moments lower that metal by about 40 meV per Y atom), fcc Cu, α-Ga and fcc Al.", "Our list of phases has no other structure of this formula, so none was compared."], "structure": {"cell": {"a": 4.115, "c": 10.298}, "sites": [["Y", "2g", 0, 0.5, 0.2527], ["Cu", "1a", 0, 0, 0], ["Cu", "2g", 0, 0.5, 0.6305], ["Ga", "1b", 0.5, 0.5, 0], ["Al", "1c", 0.5, 0.5, 0.5], ["Al", "1d", 0, 0, 0.5], ["Al", "2g", 0, 0.5, 0.8586]], "relaxed_in": "r²SCAN", "before_relaxation": {"source": "a calculated one from the Alexandria database", "space_group": "P-4m2", "cell": {"a": 4.166, "c": 10.24}, "sites": [["Y", "2g", 0, 0.5, 0.2521], ["Cu", "1a", 0, 0, 0], ["Cu", "2g", 0, 0.5, 0.6282], ["Ga", "1b", 0.5, 0.5, 0], ["Al", "1c", 0.5, 0.5, 0.5], ["Al", "1d", 0, 0, 0.5], ["Al", "2g", 0, 0.5, 0.8588]]}}, "values": {"formation_energy_eV_per_atom": -0.486, "energy_above_hull_meV_per_atom": 46, "cohesive_energy_eV_per_atom": 4.2, "band_gap_eV": 0.0, "states_at_fermi_level_per_eV_per_atom": 0.34, "unenhanced_sommerfeld_coefficient_mJ_per_K2_per_mol_of_atoms": 0.8, "density_g_per_cm3": 5.2, "volume_Å3_per_atom": 17.44, "magnetic_order": "none", "dimensions_of_bonding": 3, "is_polar": false, "nearest_neighbours_Å": {"Cu–Al": 2.35, "Ga–Al": 2.52, "Y–Al": 3.13}, "neighbours": {"Y": "8 Al (4 at 3.13 and 4 at 3.27 Å), 6 Cu (4 at 3.15 and 2 at 3.32 Å) and 2 Ga at 3.32 Å", "Cu1": "4 Al at 2.52 Å, 4 Ga at 2.91 Å and 4 Y at 3.32 Å [distorted cuboctahedron]", "Cu2": "5 Al (1 at 2.35 and 4 at 2.46 Å) and 4 Y at 3.15 Å", "Ga": "4 Al at 2.52 Å, 4 Cu at 2.91 Å and 4 Y at 3.32 Å [distorted cuboctahedron]", "Al1 and Al2": "4 Cu at 2.46 Å, 4 Al at 2.91 Å and 4 Y at 3.27 Å [distorted cuboctahedron]", "Al3": "3 Cu (1 at 2.35 and 2 at 2.52 Å), 2 Ga at 2.52 Å and 4 Y at 3.13 Å"}, "shortest_distances_of_other_pairs_Å": {"Cu–Cu": 3.96}, "lowest_mixture_of_other_formulas": [{"formula": "YCu2Al3", "space_group": "P6/mmm", "share_of_atoms": 0.5, "formation_energy_eV_per_atom": -0.483, "structure_is_by_analogy": true}, {"formula": "Y2Cu5Al5", "space_group": "Pmmm", "share_of_atoms": 0.3, "formation_energy_eV_per_atom": -0.481, "structure_is_from": "Alexandria"}, {"formula": "YGa2", "space_group": "P6/mmm", "share_of_atoms": 0.125, "formation_energy_eV_per_atom": -0.773, "structure_is_from": "the Materials Project"}, {"formula": "Y3CuGa2Al3", "space_group": "P-62m", "share_of_atoms": 0.075, "formation_energy_eV_per_atom": -0.664, "structure_is_by_analogy": true}], "energy_above_that_mixture_meV_per_atom": 46}, "notes_on_the_results": {"notes": ["No lower state came from starting with parallel or opposed spins."]}, "run_times": {"relaxation_and_ground_state": ["The learned potential PET-MAD, first guess at the structure, which DFT may not use (10 atoms): 10 s on 4 vCPUs (AMD EPYC).", "r²SCAN single point, 10 runs: from 9 s (10 atoms, 196 k-points, light settings) to 55 s (20 atoms, 98 k-points, spin-polarised, light settings) on 4 vCPUs, summing to 4.2 min.", "r²SCAN single point, 2 runs (20 atoms, 108 k-points, spin-polarised, light settings): 20 to 24 s each on 16 vCPUs (AMD EPYC).", "r²SCAN relaxation, 2 runs (10 atoms, 5 steps): 12 s (256 k-points) and 14 s (486 k-points) on 16 vCPUs (AMD EPYC).", "r²SCAN single point with band energies (10 atoms, 256 k-points, bands at 126 k-points): 16 s on 16 vCPUs (AMD EPYC).", "Together these used 41 vCPU-minutes."]}}